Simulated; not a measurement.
{"formula": "Ba2AuIn3Al4", "space_group": "P-4m2", "property": "relaxed structure and formation energy", "method": {"name": "r²SCAN", "program": "dft", "known_error": "On alloys and other crystals with few anions or none in our tests, it missed measured formation enthalpies by 0.05 eV per atom and volumes by 1.5% on average. Its competing phases and elements may have used any of our builds. Put on one zero, their energies agreed within 0.13 meV per atom in nine of ten, but about one magnetic run in fifty ended in another state."}, "notes": ["A learned potential took the relaxation's first steps, and DFT finished it. No distortion of lower symmetry was looked for, except any that an order of spins or orbitals brings, so the crystal may be unstable against one.", "The values with spin–orbit coupling rest on a further run, with no atom moved. All the others leave it out.", "The hull is built from a list of measured and predicted phases of these elements, in the same method. Most of those were relaxed by a learned potential and then loosely by DFT, which in a few left the potential's cell as it was.", "In our tests the cohesive energies of 22 transition metals missed by 0.4 eV per atom on average, and a compound carries its elements' errors in proportion.", "The states at the Fermi level are averaged over about 0.1 eV.", "A label such as In1 counts that element's sites, in the structure's order.", "The formation energy is relative to bcc Ba, fcc Au, tetragonal In and fcc Al.", "Our list of phases has no other structure of this formula, so none was compared."], "values": {"formation_energy_eV_per_atom": -0.42, "energy_above_hull_meV_per_atom": 89, "cohesive_energy_eV_per_atom": 3.33, "band_gap_eV": 0.0, "states_at_fermi_level_per_eV_per_atom": 0.34, "unenhanced_sommerfeld_coefficient_mJ_per_K2_per_mol_of_atoms": 0.79, "density_g_per_cm3": 6.01, "volume_Å3_per_atom": 25.55, "magnetic_order": "none", "formation_energy_with_spin_orbit_eV_per_atom": -0.427, "band_gap_with_spin_orbit_eV": 0.0, "states_at_fermi_level_with_spin_orbit_per_eV_per_atom": 0.33, "dimensions_of_bonding": 3, "is_polar": false, "nearest_neighbours_Å": {"Au–Al": 2.73, "In–Al": 2.73, "Ba–In": 3.59}, "neighbours": {"Ba": "6 In (4 at 3.59 and 2 at 3.69 Å), 8 Al (4 at 3.63 and 4 at 3.76 Å) and 2 Au at 3.69 Å", "Au": "4 Al at 2.73 Å, 4 In at 3.33 Å and 4 Ba at 3.69 Å [distorted cuboctahedron]", "In1": "4 Al at 2.73 Å, 4 Au at 3.33 Å and 4 Ba at 3.69 Å [distorted cuboctahedron]", "In2": "5 Al (1 at 2.80 and 4 at 2.83 Å) and 4 Ba at 3.59 Å", "Al1 and Al2": "4 In at 2.83 Å, 4 Al at 3.33 Å and 4 Ba at 3.76 Å [distorted cuboctahedron]", "Al3": "2 Au at 2.73 Å, 3 In (2 at 2.73 and 1 at 2.80 Å) and 4 Ba at 3.63 Å"}, "lowest_mixture_of_other_formulas": [{"formula": "BaIn2", "space_group": "Imma", "share_of_atoms": 0.45, "formation_energy_eV_per_atom": -0.655, "structure_is_from": "the Materials Project"}, {"formula": "AuAl2", "space_group": "Fm-3m", "share_of_atoms": 0.3, "formation_energy_eV_per_atom": -0.483, "structure_is_from": "the Materials Project"}, {"formula": "BaAl4", "space_group": "I4/mmm", "share_of_atoms": 0.25, "formation_energy_eV_per_atom": -0.28, "structure_is_from": "the Materials Project"}], "energy_above_that_mixture_meV_per_atom": 89}, "structure": {"cell": {"a": 4.702, "c": 11.552}, "sites": [["Ba", "2g", 0, 0.5, 0.2458], ["Au", "1a", 0, 0, 0], ["In", "1b", 0.5, 0.5, 0], ["In", "2g", 0, 0.5, 0.6366], ["Al", "1c", 0.5, 0.5, 0.5], ["Al", "1d", 0, 0, 0.5], ["Al", "2g", 0, 0.5, 0.8794]], "relaxed_in": "r²SCAN", "before_relaxation": {"source": "a calculated one from the Alexandria database", "space_group": "P-4m2", "cell": {"a": 4.699, "c": 11.708}, "sites": [["Ba", "2g", 0, 0.5, 0.2477], ["Au", "1a", 0, 0, 0], ["In", "1b", 0.5, 0.5, 0], ["In", "2g", 0, 0.5, 0.6367], ["Al", "1c", 0.5, 0.5, 0.5], ["Al", "1d", 0, 0, 0.5], ["Al", "2g", 0, 0.5, 0.8761]]}}, "notes_on_the_results": {"notes": ["No moments survive from a start with parallel spins."]}, "run_times": {"relaxation_and_ground_state": ["The learned potential PET-MAD, first guess at the structure, which DFT may not use (10 atoms): 18 s on 4 vCPUs (AMD EPYC).", "r²SCAN single point, 4 runs (10 atoms): from 8 s (128 k-points, light settings) to 13 s (128 k-points, spin-polarised, light settings) on 4 vCPUs (AMD EPYC), summing to 44 s.", "r²SCAN relaxation (10 atoms, 144 k-points, 5 steps): 14 s on 4 vCPUs (AMD EPYC).", "r²SCAN relaxation (10 atoms, 384 k-points, 5 steps): 16 s on 16 vCPUs (AMD EPYC).", "r²SCAN single point with band energies (10 atoms, 196 k-points, bands at 101 k-points): 13 s on 16 vCPUs (AMD EPYC).", "r²SCAN single point with density of states (10 atoms, 72 k-points, 576-point k-mesh for the density of states): 19 s on 4 vCPUs (AMD EPYC).", "r²SCAN+SOC single point with density of states (10 atoms, 72 k-points, 576-point k-mesh for the density of states): 25 s on 16 vCPUs (AMD EPYC).", "Together these used 21 vCPU-minutes."]}}